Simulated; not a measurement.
{"formula": "V1.5Fe0.5O3", "space_group": "C2/c", "property": "random alloy", "of": {"alloy": "(V1-xFex)2O3", "x": 0.25}, "method": {"name": "r²SCAN+U (U = 1 eV on V and 2.5 eV on Fe) on a special quasirandom cell of 60 atoms, at 0 K and without the entropy of mixing; the gap is HSE06's without spin–orbit coupling, from that cell's highest filled level to its lowest empty one", "program": "The DFT code, and icet 4.0 for the arrangement", "known_error": "In our tests on 44 magnetic insulators of 3d metals, HSE06 missed the measured gap, mostly an edge of absorption, by 0.7 eV on average, and was usually too wide."}, "notes": ["The gap is that of one small arrangement, whose outermost levels may lie on a few atoms, so it can differ in a larger cell.", "r²SCAN+U can choose the wrong magnetic order for an end member, or give one to a crystal that really has none.", "The distances are means over each shared site's 6 nearest atoms.", "The formation energy is relative to V's fitted energy, Fe's fitted energy and O₂'s fitted energy.", "Our list of phases has no other structure of this formula, so none was compared."], "structure": {"cell": {"a": 8.668, "b": 5.078, "c": 5.509, "beta": 123.05}, "sites": [[{"V": 0.75, "Fe": 0.25}, "8f", 0.0986, 0.249, 0.0539], ["O", "4e", 0, 0.0658, 0.25], ["O", "8f", 0.1529, 0.4007, 0.7559]], "relaxed_in": "r²SCAN+U", "starting_structure": "one between the relaxed V2O3 and Fe2O3, both begun in the structure of V2O3, which is a measured one from the Crystallography Open Database"}, "values": {"band_gap_eV": 1.96, "mixing_energy_meV_per_atom": 12.5, "interaction_parameter_eV_per_shared_site": 0.167, "formation_energy_eV_per_atom": -2.301, "net_spin_moment_μB_per_atom": 0.0, "mean_sizes_of_spin_moments_in_atomic_spheres_μB": {"V": 1.44, "Fe": 3.87, "O": 0.06}, "density_g_per_cm3": 4.98, "volume_Å3_per_atom": 10.16, "volume_above_vegards_law_percent": 0.2, "mean_nearest_neighbour_distances_Å": {"V–O": 2.02, "Fe–O": 2.05}}, "ground_state": {"method": "r²SCAN+U", "program": "dft", "energy_above_hull_meV_per_atom": 23}, "notes_on_the_results": {"notes": ["Among measured and predicted phases the hull is of V3O5 (P-1), FeV2O4 (Fddd) and FeVO3 (R-3), and lies 10 meV per atom below the end members in this structure, from which the mixing energy is taken.", "The cell's spins were started in the antiferromagnetic order that was found for V2O3, with its ions' orbitals filled as in the end members. No other start was tried, so a lower state may exist, and a real alloy's spins may be disordered. The mixing energy is taken from each end member's own lowest state, which for Fe2O3 is antiferromagnetic.", "The structure is the supercell's average, in V2O3's symmetry, and the atoms lie up to 0.09 Å from its sites. A learned potential took the relaxation's first steps, and DFT finished it."]}, "run_times": {"this_property": ["r²SCAN+U single point, 29 runs: from 5 s (10 atoms, 320 k-points, light settings) to 29 s (20 atoms, 48 k-points, spin-polarised, light settings) on 4 vCPUs, summing to 8.1 min.", "r²SCAN+U single point, 41 runs (spin-polarised): from 6 s (20 atoms, 200 k-points, light settings) to 6.0 min (60 atoms, 64 k-points) on 16 vCPUs, summing to 15 min.", "r²SCAN+U search for the lowest filling of the orbitals, 4 runs (spin-polarised, light settings): from 11 s to 5.6 min (both of those: 20 atoms, 18 k-points) on 4 vCPUs, summing to 7.2 min.", "r²SCAN+U relaxation (10 atoms, 432 k-points, spin-polarised, 5 steps): 16 s on 4 vCPUs (Intel Xeon 6975P-C).", "r²SCAN+U relaxation, 11 runs (spin-polarised): from 11 s (20 atoms, 90 k-points, 2 steps) to 8.8 min (60 atoms, 36 k-points, 7 steps) on 16 vCPUs (AMD EPYC), summing to 13 min.", "r²SCAN+U single point with band energies, 10 runs (spin-polarised): from 7 s (20 atoms, 200 k-points, bands at 8 k-points) to 13 min (60 atoms, 64 k-points, bands at 154 k-points) on 16 vCPUs (AMD EPYC), summing to 24 min.", "The learned potential PET-OMat, first guess at the structure, which DFT may not use (20 atoms): 15 s on 4 vCPUs (AMD EPYC).", "The learned potential PET-OMat, relaxations of the shaken end members, with the choice of their supercell (60 atoms): 30 s on 4 vCPUs (Intel Xeon).", "icet and the learned potential PET-OMat, search for a special quasirandom structure, and its relaxation to start DFT from (60 atoms): 26 s on 4 vCPUs (Intel Xeon).", "HSE06 single point with band energies (60 atoms, 12 k-points, bands at 5 k-points, spin-polarised): 6.0 min on 32 vCPUs (AMD EPYC).", "Together these used 18 vCPU-hours.", "Its runs, timed or not, include those on its pure end members."]}}